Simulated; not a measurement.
{"formula": "CsSeF6", "space_group": "R-3m", "property": "refractive index and optical absorption", "method": {"name": "r²SCAN by independent particles, moved to HSE06's gap, without excitons, local fields, phonons or spin–orbit coupling", "program": "dft", "known_error": "We have no test on magnets, and in our tests on 54 other crystals with direct gaps over 1.2 eV, it missed the refractive index measured below the gap by 3% on average."}, "notes": ["The onsets share the error of HSE06's gap. We have no test on such magnets, and in our tests on 44 magnetic insulators of 3d metals HSE06 missed the measured gap by 0.7 eV on average.", "The remaining notes are on the crystal's structure and ground state.", "r²SCAN can choose the wrong magnetic order, or give one to a crystal that really has none."], "caution": "Some of these results are doubtful; see the notes after them.", "structure": {"cell": {"a": 7.962, "c": 7.971}, "sites": [["Cs", "3a", 0, 0, 0], ["Se", "3b", 0, 0, 0.5], ["F", "18h", 0.1075, 0.8925, 0.6342]], "relaxed_in": "r²SCAN", "starting_structure": "a calculated one from the Alexandria database"}, "values": {"refractive_index_at_long_wavelengths": 1.55, "electronic_permittivity": 2.41, "refractive_index_at_589_nm": 1.42, "refractive_index_at_589_nm_by_polarisation": {"across c": 1.43, "along c": 1.4}, "birefringence_at_long_wavelengths": 0.009, "birefringence_at_589_nm": 0.025, "abbe_number": null, "onset_of_direct_absorption_at_1_per_μm_eV": 1.85, "onset_above_band_gap_eV": 0.06, "onset_of_direct_absorption_at_10_per_μm_eV": 1.93, "direct_absorption_at_589_nm_per_μm": 0.2, "efficiency_of_an_ideal_solar_cell_0.5_μm_thick_by_direct_absorption_percent": 7.0}, "ground_state": {"method": "r²SCAN", "program": "dft", "energy_above_hull_meV_per_atom": 31, "magnetic_order": "antiferromagnetic", "kind_of_order_is_decided_in_this_method": false}, "notes_on_the_results": {"notes": ["Every transition is moved up by 1.01 eV, which makes the least direct gap 1.79 eV, as in HSE06. That is also its band gap.", "The transition across r²SCAN's least direct gap is forbidden or nearly so: its Kane energy 2|p|²/m is under 0.01 eV. No transition at that point up to 3.0 eV higher has a mean Kane energy of 1 eV.", "The polarisations' onsets lie close together: their spread, from where one reaches 1 per μm to where all do, is 0.05 eV.", "Up to 9 eV, the mean ε₂, smoothed by 0.1 eV, has peaks of 0.69 at 1.9 eV, 1.4 at 5.6 eV, 4.6 at 6.8 eV and 0.49 at 8.1 eV.", "Light of 589 nm lies above the direct gap, so the index there is the real part of a complex one, which we haven't tested and which can change fast with the wavelength. The mean index doesn't rise from 656 nm to 486, where it is 1.85 and 1.53, so it has no Abbe number.", "Sunlight (AM1.5G) offers 20.0 mA/cm² above the band gap of 1.79 eV, of which a film 500 nm thick on a mirror, with no reflection at its front, absorbs 5.2. With only the radiative loss of a perfect absorber with that gap, a film's efficiency would be 7.0%. That is as uncertain as the absorption near the edge.", "The shift exceeds the gap that it corrects, so the strength of the absorption near the edge is uncertain. Where that absorption is strong, the index is uncertain too, even at long wavelengths. In a magnet one shift for all transitions is crude, and those within an ion's own shell, which colour many such crystals, are missing.", "The remaining notes are on the crystal's structure and ground state.", "The magnetic order is undecided, since the lowest states are too close to rank with confidence.", "The gap depends on the order: in r²SCAN and on the same k-points, another state, with a net moment of 1.0 μB per formula unit, has a gap that is 0.25 eV narrower.", "Where a spin is spread over several atoms, as here, the gap in r²SCAN was typically about half of HSE06's in our tests."]}, "run_times": {"this_property": ["HSE06 single point with band energies (32 atoms, 16 k-points, bands at 2 k-points, spin-polarised): 84 s on 16 vCPUs (AMD EPYC).", "r²SCAN single point with independent-particle optics (32 atoms, 108 k-points, 249 bands, k·p interpolation between the k-points, spin-polarised): 68 s on 16 vCPUs (AMD EPYC).", "r²SCAN single point with independent-particle optics (32 atoms, 108 k-points, 1 k-point for the optics, 44 empty bands, spin-polarised): 32 s on 16 vCPUs (AMD EPYC).", "Together these used 49 vCPU-minutes."]}}